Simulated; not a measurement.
{"formula": "Ca2MgReN4", "space_group": "Pmn2_1", "property": "refractive index and optical absorption", "method": {"name": "r²SCAN by independent particles, moved to HSE06's gap, without excitons, local fields, phonons or spin–orbit coupling", "program": "dft", "known_error": "We have no test on magnets, and in our tests on 54 other crystals with direct gaps over 1.2 eV, it missed the refractive index measured below the gap by 3% on average."}, "notes": ["Spin–orbit coupling, which is left out, may change the gap and this spectrum.", "The onsets share the error of HSE06's gap. We have no test on such magnets, and in our tests on 44 magnetic insulators of 3d metals HSE06 missed the measured gap by 0.7 eV on average.", "The remaining notes are on the crystal's structure and ground state.", "r²SCAN can choose the wrong magnetic order, or give one to a crystal that really has none."], "caution": "Some of these results are doubtful; see the notes after them.", "structure": {"cell": {"a": 7.135, "b": 6.261, "c": 5.514}, "sites": [["Ca", "4b", 0.2441, 0.1761, 0], ["Mg", "2a", 0, 0.3546, 0.4912], ["Re", "2a", 0, 0.6701, 0.9821], ["N", "2a", 0, 0.4035, 0.1202], ["N", "2a", 0, 0.6545, 0.651], ["N", "4b", 0.232, 0.8004, 0.0583]], "relaxed_in": "r²SCAN", "starting_structure": "a calculated one from the Alexandria database"}, "values": {"refractive_index_at_long_wavelengths": 2.88, "electronic_permittivity": 8.3, "refractive_index_at_589_nm": 2.17, "refractive_index_at_589_nm_by_polarisation": {"along a": 2.05, "along b": 2.12, "along c": 2.33}, "birefringence_at_long_wavelengths": 0.279, "birefringence_at_589_nm": 0.278, "abbe_number": null, "onset_of_direct_absorption_at_1_per_μm_eV": 0.98, "onset_above_band_gap_eV": 0.06, "onset_of_direct_absorption_at_10_per_μm_eV": 1.03, "direct_absorption_at_589_nm_per_μm": 16, "efficiency_of_an_ideal_solar_cell_0.5_μm_thick_by_direct_absorption_percent": 28.5}, "ground_state": {"method": "r²SCAN", "program": "dft", "energy_above_hull_meV_per_atom": 46, "magnetic_order": "antiferromagnetic"}, "notes_on_the_results": {"notes": ["Every transition is moved up by 0.63 eV, which makes the least direct gap 0.98 eV, as in HSE06. The band gap in HSE06 is 0.91 eV, and without phonons nothing is absorbed between the two.", "The transition across r²SCAN's least direct gap is weak: its Kane energy 2|p|²/m is 0.10 eV, as a mean over polarisations (0.28 along a, 0.02 along b and 0.02 along c). That is summed over the 2 transitions within about 0.03 eV of the lowest. No transition at that point up to 3.0 eV higher has a mean Kane energy of 1 eV. But absorption is strong just above that gap, so the transition across the least direct gap doesn't describe the edge.", "The polarisations' onsets lie close together: their spread, from where one reaches 1 per μm to where all do, is 0.02 eV.", "Up to 8 eV, the mean ε₂, smoothed by 0.1 eV, has peaks of 8.3 at 1.2 eV, 5.8 at 4.5 eV, 6.1 at 5.8 eV and 6.8 at 7.6 eV.", "Light of 589 nm lies above the direct gap, so the index there is the real part of a complex one, which we haven't tested and which can change fast with the wavelength. The mean index doesn't rise from 656 nm to 486, where it is 2.22 and 2.09, so it has no Abbe number.", "Sunlight (AM1.5G) offers 52.1 mA/cm² above the band gap of 0.91 eV, of which a film 500 nm thick on a mirror, with no reflection at its front, absorbs 49.4 by direct transitions. With only the radiative loss of a perfect absorber with that gap, a film's efficiency would be 28.5%. That is as uncertain as the absorption near the edge.", "The shift exceeds the gap that it corrects, so the strength of the absorption near the edge is uncertain. Where that absorption is strong, the index is uncertain too, even at long wavelengths. In a magnet one shift for all transitions is crude, and those within an ion's own shell, which colour many such crystals, are missing. If p, d or f levels of Re form a band edge, spin–orbit coupling mixes them, which can brighten a weak or forbidden transition, though not one that parity forbids.", "HSE06 can hold up moments and open a false gap in a compound of a 4d or 5d metal that is really a metal, as many ruthenates and molybdates are.", "The remaining notes are on the crystal's structure and ground state.", "In r²SCAN, a gap as narrow as this crystal's is often half the real one, or less."]}, "run_times": {"this_property": ["HSE06 single point with band energies, 3 runs (32 atoms, 18 k-points, bands at 8 k-points, spin-polarised): 2.0 to 5.7 min each on 16 vCPUs (Intel Xeon), summing to 10 min.", "PBEsol+U single point, 2 runs (32 atoms, 6 k-points, spin-polarised): 15 to 20 s each on 4 vCPUs (Intel Xeon).", "PBEsol+U search for the lowest filling of the orbitals (32 atoms, 6 k-points, spin-polarised, light settings): 2.5 min on 4 vCPUs (Intel Xeon).", "r²SCAN single point with independent-particle optics (32 atoms, 80 k-points, 40-point k-mesh for the optics, 292 bands, k·p interpolation between the k-points, spin-polarised): 1.7 min on 16 vCPUs (AMD EPYC).", "r²SCAN single point with independent-particle optics (32 atoms, 80 k-points, 1 k-point for the optics, 98 empty bands, spin-polarised): 91 s on 16 vCPUs (Intel Xeon).", "Together these used 3.8 vCPU-hours."]}}